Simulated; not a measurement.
{"formula": "K4Pa3ZrTe8", "space_group": "R-3m", "property": "Bader charges", "method": {"name": "r²SCAN+rVV10, with Bader's analysis of the density", "program": "our DFT code", "known_error": "In our tests on over 100 crystals, our DFT code's and VASP's mean charges of an element differed by 0.01 e in the median, and by about 0.3 e at most, in perchlorates, where our DFT code's match a calculation with all the electrons."}, "notes": ["A Bader charge is not an oxidation state: in a salt it's usually smaller, and in an alloy it also counts how the atoms share the space.", "Our own script averages the atoms' charges, and gives any maximum of the density on a bond between two like atoms of a non-metal or metalloid to those atoms.", "Electrons between the atoms, as in an electride, count as an atom's unless the density has a maximum there.", "The values leave out spin–orbit coupling.", "The remaining notes are on the crystal's structure and ground state.", "Few compounds of Pa have been made, so a missing competing phase is likelier than usual.", "A partly filled 5f shell has several states in r²SCAN, and a calculation can end in one that is up to 0.1 eV per atom above the lowest, with another gap and another ranking of the magnetic orders. In our tests, r²SCAN's volumes for metals with moments on uranium, plutonium or americium ran from 6% too small to 15% too large.", "The ground state's moments on protactinium are the spins alone, without the orbital moments that spin–orbit coupling brings. The real moments on protactinium, and their order, may be quite different, and in many such metals they vanish.", "DFT can miss strong correlation in the 5f bands of protactinium, so the real states at the Fermi level may be quite different.", "r²SCAN+rVV10 can give a metal moments that are too large, or that the real one lacks, and can choose the wrong order."], "caution": "The crystal's structure or ground state is in some doubt; see the notes after the results.", "structure": {"cell": {"a": 8.716, "c": 25.032}, "sites": [["K", "3a", 0, 0, 0], ["K", "9e", 0.5, 0, 0], ["Pa", "9d", 0.5, 0, 0.5], ["Zr", "3b", 0, 0, 0.5], ["Te", "6c", 0, 0, 0.2408], ["Te", "18h", 0.1611, 0.8389, 0.5716]], "relaxed_in": "r²SCAN+rVV10", "starting_structure": "a calculated one from the Alexandria database"}, "values": {"mean_charges_e": {"K": 0.78, "Pa": 1.75, "Zr": 1.53, "Te": -1.24}, "mean_basin_volumes_Å3": {"K": 22.0, "Pa": 24.3, "Zr": 18.0, "Te": 46.3}}, "ground_state": {"method": "r²SCAN+rVV10", "program": "our DFT code", "energy_above_hull_meV_per_atom": 38, "magnetic_order": "antiferromagnetic", "kind_of_order_is_decided_in_this_method": false}, "notes_on_the_results": {"notes": ["The remaining notes are on the crystal's structure and ground state.", "The magnetic order is undecided, since the lowest states are too close to rank with confidence.", "The Zr ions lie on a symmetry axis and, by a rough count from the net moment, may have their d level partly filled. Uniform strains that split it led to no clearly lower state, but no run started from a Jahn–Teller distortion that alternates from ion to ion. So r²SCAN+rVV10 could have missed a gap that needs such a distortion, or an order of the orbitals or charges."]}, "run_times": {"this_property": ["Our DFT code, r²SCAN+rVV10 single point with Bader charges (32 atoms, 256 k-points, spin-polarised): 4.9 min on 16 vCPUs (AMD EPYC)."]}}